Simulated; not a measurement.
{"formula": "Cs8Ni3O8", "space_group": "C2/m", "property": "band gap and magnetic moments under pressure", "method": {"name": "r²SCAN+U+rVV10 (U = 2.4 eV on Ni), from cells of slightly less and more volume with the shape and atoms relaxed, at 0 K", "program": "dft", "known_error": "In our tests of r²SCAN on nine mostly stiff crystals without moments, the gap's dE/d ln V was on average 1.0 eV from the measured one and its dE/dP 7 meV per GPa, though a soft crystal's error per GPa can be many times that, and those tests say nothing of a magnet's slopes."}, "notes": ["The remaining notes are on the crystal's structure and ground state.", "In our tests on oxides, the gap in r²SCAN with a U missed measured ones by 0.5 eV on average, and was about as often too wide as too narrow.", "r²SCAN+U+rVV10 can choose the wrong magnetic order, or give one to a crystal that really has none."], "caution": "Some of these results are doubtful; see the notes after them.", "structure": {"cell": {"a": 20.298, "b": 5.989, "c": 8.324, "beta": 105.34}, "sites": [["Cs", "4i", 0.1048, 0, 0.4714], ["Cs", "4i", 0.1687, 0, 0.9662], ["Cs", "4i", 0.3057, 0, 0.7042], ["Cs", "4i", 0.4786, 0, 0.2518], ["Ni", "2a", 0, 0, 0], ["Ni", "4i", 0.3117, 0, 0.2925], ["O", "4i", 0.015, 0, 0.8101], ["O", "4i", 0.2327, 0, 0.3395], ["O", "4i", 0.3259, 0, 0.0955], ["O", "4i", 0.3873, 0, 0.4675]], "relaxed_in": "r²SCAN+U+rVV10 (U = 2.4 eV on Ni)", "starting_structure": "a calculated one from the Alexandria database"}, "values": {"gap_slope_with_pressure_meV_per_GPa": -21.6, "gap_slope_with_log_volume_eV": 0.47, "least_direct_gap_slope_with_log_volume_eV": 0.44, "log_moment_slope_with_log_volume": 0.06, "hydrostatic_bulk_modulus_GPa": 21.9}, "ground_state": {"method": "r²SCAN+U+rVV10", "program": "dft", "energy_above_hull_meV_per_atom": 19, "band_gap_eV": 1.48, "magnetic_order": "antiferromagnetic"}, "notes_on_the_results": {"notes": ["With 2% less and more volume (steps of 0.02 in ln V), and the shape and atoms relaxed, in the same magnetic order, the pressure changes by +0.46 and −0.41 GPa, which is a bulk modulus of 21.9 GPa. Each 1% of volume changes a by 0.58%, b by 0.13% and c by 0.45%, and the angles too.", "The r²SCAN+U+rVV10 gap changes by −10 meV when squeezed and by +9 meV when stretched, so dE/d ln V is 0.47 eV and dE/dP is −21.6 meV per GPa.", "The least direct gap changes by −9 meV when squeezed and by +9 meV when stretched, so its dE/d ln V is 0.44 eV and its dE/dP is −20.1 meV per GPa.", "The integral of the spin density's size, which is 0.47 μB per atom, changes by −0.13% when squeezed and by +0.12% when stretched, so d ln m/d ln V is 0.06.", "A slope of under 1 eV in the volume is within the method's error, so even its sign is unsure."]}, "run_times": {"this_property": ["r²SCAN+U+rVV10 relaxation in a fixed cell, 11 runs (38 atoms, 48 k-points, spin-polarised): from 94 s (2 steps) to 10 min (6 steps) on 16 vCPUs, summing to 53 min.", "r²SCAN+U+rVV10 single point with band energies, 3 runs (38 atoms, 48 k-points, bands at 53 k-points, spin-polarised): 1.9 to 2.8 min each on 16 vCPUs (Intel Xeon), summing to 7.2 min.", "Together these used 16 vCPU-hours."]}}